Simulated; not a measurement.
{"formula": "TiGe2O6", "space_group": "C2/c", "property": "point defect", "of": {"defect": "Al on Ge's site"}, "method": {"name": "r²SCAN supercell at one k-point, searched from several starting structures in PBEsol, relaxed in VASP, given its energies by single points in our DFT code, corrected for its size, and set against HSE06's band edges", "program": "VASP 6.6.1 for the supercells' structures, with our DFT code for their energies, our DFT code for the band edges and the permittivity, and pydefect 0.10.1 for the correction", "known_error": "Twenty-four acceptors' levels were 0.26 eV from measured ones on average, and mostly too deep, and localised holes were up to 0.8 eV too deep; formation energies were 0.5 eV off for Schottky and Frenkel pairs, nearly all in halides, and a like calculation of neutral oxygen vacancies was 0.8 eV off. All those tests but the oxygen vacancies' had VASP's energies for the supercells, and not our DFT code's. The cells weren't relaxed again in our DFT code, which would usually change the energies only slightly. A capture's relaxation and emission peak are more sensitive to that."}, "notes": ["Charges from +3 to −1 were calculated, in a supercell of 72 atoms whose images lie 10.0 Å apart. There, at one mean-value k-point, away from Γ, VASP relaxed 18 defect structures with PBEsol, and then, with r²SCAN, the best at each charge that the defect held. A relaxation stops, often at its first step in the second functional, once it is predicted to gain under 4 meV more in the first or 8 meV in the second, and that gain is counted. One that runs out of steps may have up to 50 meV left. The size correction (after Kumagai and Oba) uses a static permittivity of 9.3 to 13.0 by axis.", "Its structure at a charge of +1 isn't described here, and may differ by bonds that are broken or made. Only the nearest neighbours are listed, so longer bonds may be left out. In such a compound of Ti, HSE06's gap may be too wide as well as too narrow, and the levels' depths err with it. The edges' error also passes into the formation energies of charged states, and of those with a shallow or localised carrier.", "The remaining notes are on the crystal's structure and ground state.", "In a wide-gap oxide of Ti, V, Nb, Ta, Mo or W, the gap in r²SCAN is typically 0 to 15% below the measured edge of absorption, by our tests."], "caution": "Some of these results are doubtful; see the notes after them.", "values": {"host_band_gap_eV": 5.13, "stable_charges": null, "transition_levels": [{"charges": "+2/+1", "above_valence_band_eV": null, "below_conduction_band_eV": null}, {"charges": "+1/0", "above_valence_band_eV": null, "below_conduction_band_eV": null}, {"charges": "0/-1", "above_valence_band_eV": 1.57, "below_conduction_band_eV": 3.56, "kind": "hole localised at the defect"}], "formation_energy_with_fermi_level_at_valence_band_top_eV": {"+2": 0.1, "+1": null, "0": 2.06, "-1": 3.63}, "formation_energy_with_fermi_level_in_mid_gap_eV": 1.06, "growth_for_these_energies": {"favours_the_defect": "most", "chemical_potentials_from_elements_at_0_K_eV": {"Al": -6.67, "Ge": -3.25}, "in_equilibrium_with": ["the phases into which the crystal would decompose, in its place", "O₂ gas at 1000 K and 1 bar", "solid GeO₂ from the Materials Project", "solid Al₂GeO₅ (structure by analogy)"]}, "unpaired_electrons": {"+2": 1, "+1": 0, "0": 1, "-1": 0}, "capture_of_a_carrier": {"charge_before": 0, "captures": "electron", "zero_phonon_line_eV": 3.56, "relaxation_energy_eV": 1.42, "mean_phonon_energy_meV": 58, "huang_rhys_factor": 24.5, "classical_barrier_to_nonradiative_capture_eV": 0.81, "emission_peak_if_radiative_eV": 2.14, "emission_width_at_300_K_eV": 0.75}}, "structure": {"cell": {"a": 9.968, "b": 8.89, "c": 5.554, "beta": 109.84}, "sites": [["Ti", "4e", 0, 0.1019, 0.25], ["Ge", "8f", 0.2049, 0.4139, 0.2571], ["O", "8f", 0.1075, 0.0681, 0.6252], ["O", "8f", 0.1346, 0.4768, 0.9442], ["O", "8f", 0.1418, 0.23, 0.2448]], "relaxed_in": "r²SCAN", "starting_structure": "a calculated one from the Alexandria database"}, "ground_state": {"method": "r²SCAN", "program": "our DFT code", "energy_above_hull_meV_per_atom": 51, "magnetic_order": "none"}, "notes_on_the_results": {"notes": ["Aligned by the mean electrostatic potential, HSE06's valence-band top lies 0.80 eV below r²SCAN's, and its conduction-band bottom 0.53 eV above r²SCAN's, whose gap is 3.80 eV with the supercell's settings. Unless it is said below, a deep level stays put while those edges move, so its depth changes by that edge's shift.", "The formation energies and levels are from single points in our DFT code with r²SCAN, at the same k-point, on the structures that VASP relaxed: the perfect cell's and the defect's at charges of +3, +2, +1, 0 and −1, and also as the trapped hole distorts it. The elements' energies are our DFT code's too, as the chemical potentials are. The structures, the spins, the orbitals that decide which states count and the relaxation that follows a capture are VASP's. So are r²SCAN's own gap and band edges above, and the energy by which the perfect crystal traps a carrier, which therefore compares only roughly with the energies here.", "The charges' crossing (+2/−1) lies 1.18 eV above the valence-band top. At the level (0/−1) the hole is localised on a single O (one with 1 Al and 1 Ge neighbours). Its energy is taken from the orbital that it empties, in the distorted cell with that orbital filled, since r²SCAN would spread it out, and moves with the valence-band top from r²SCAN to HSE06.", "At a charge of −1, it has 4 O at 1.72 to 1.81 Å, where Ge had 4 O at 1.73 to 1.77 Å. At a charge of +2, with one unpaired electron and 88% of the atoms' spin on two O, it has 4 O at 1.71 to 1.92 Å, where Ge had 4 O at 1.73 to 1.77 Å (of which 1 O is now 2.11 Å away), and lies 0.6 Å off the site, and one O atom has moved 1.3 Å off its site, and two O have formed a bond of 1.37 Å. At a charge of 0 the defect has the localised hole. 83% of its orbital is on one O. The O's bond to Ge, of 1.71 Å, lengthens by 0.11 Å, and its bond to Al, of 1.72 Å, lengthens by 0.22 Å. The O moves 0.19 Å relative to those neighbours.", "These energies put the crystal 51 meV per atom above its competing phases of other formulas, so it is taken as level with them, which narrows the chemical potentials' range or fixes them.", "At a charge of 0 the defect can capture an electron from the conduction-band bottom, which frees 3.56 eV. The atoms then move, by 4.6 amu^½ Å in mass-weighted distance, and give 1.42 eV to phonons, so the emission peaks at 2.14 eV. Of that relaxation, 0.36 eV is the correction for the cell's size, mostly for the ions' polarisation beyond it. The motion and its forces are only those within the cell. By the forces that set off that motion, the phonons' mean energy is 58 meV, and so the Huang–Rhys factor is 25. That makes the band 0.67 eV wide at half its height in the cold, and 0.75 eV at 300 K. The two states' parabolas cross 0.81 eV up, which is the classical barrier to capture without light. Any error in HSE06's gap passes into these energies. Stiff modes rule the phonons' mean energy, so the Huang–Rhys factor is a lower bound. The electron is taken from its band's edge, though by this method it first traps itself in this crystal, by 0.65 eV, which would lower the zero-phonon line by as much. In our tests in GaN, this method's emission peaks were 0.15 to 0.9 eV too low.", "The closed shell at a charge of +1 came out unstable beside a stable open one, from whose structure it wasn't started. So a lower form or spin of it may have been missed, and its energy and levels aren't settled. By this method a hole also traps itself in the perfect crystal, by 0.80 eV, so no more than the rest of its depth binds it to the defect.", "These numbers aren't settled, and are only for information. The charges that came out stable are +2, 0 and −1. With the Fermi level at the valence-band top, the formation energy came out at 1.81 eV at a charge of +1. Counted from the valence-band top, the runs put the level (+2/0) at 0.98 eV.", "O₂ is taken as no richer than at 1000 K and 1 bar, and all else is at 0 K. With the Fermi level less than 1.50 eV below the conduction-band bottom its energy is below zero, so it would form until it had pushed the Fermi level back. No growth is in equilibrium with so unstable a crystal. Its own atoms' chemical potentials are on average 0.05 eV higher than those that are used, and one element's may be many times that, which would shift the formation energies, but not the levels."]}, "run_times": {"this_property": ["Our DFT code, r²SCAN single point, 8 runs: from 8 s (18 atoms, 36 k-points) to 71 s (72 atoms, 1 k-point, charged cell) on 4 vCPUs, summing to 6.0 min.", "Our DFT code, HSE06 single point with band energies (18 atoms, 30 k-points, bands at 3 k-points): 69 s on 16 vCPUs (AMD EPYC).", "Our DFT code, r²SCAN single point with band energies, 2 runs (18 atoms, 90 k-points): 14 s (bands at 4 k-points) and 16 s (bands at 14 k-points) on 4 vCPUs.", "Our DFT code, r²SCAN DFPT Γ-point phonons, permittivity and Born charges with their ground state (18 atoms, 36 k-points, further k-points of its own for the field's response): 34 s on 16 vCPUs (AMD EPYC).", "pydefect, finite-size charge corrections, 33 runs: 1 to 4 s each on 4 vCPUs (AMD EPYC), summing to 74 s.", "Its runs, timed or not, include those on the perfect crystal, and any on an element, but not those behind its hull of competing phases."]}}